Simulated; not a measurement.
{"material": "Zr₂Pd on CdZnTe₂(110)", "family": "metallic compounds on III–V and II–VI semiconductors", "design": {"semiconductor": "CdZnTe2", "face": "(110)", "contact": "Zr2Pd"}, "name": "Zr₂Pd on CdZnTe₂(110)", "semiconductor": "CdZnTe2", "semiconductor_face": "(110)", "contact": "Zr2Pd", "contact_structure": "relaxed from COD 1522408", "contact_space_group": "I4/mmm", "spin": "none, so any magnetic order is left out", "terminating_element": null, "segregated_element": null, "method": "Periodic cells of alternating semiconductor and contact, each with two interfaces and its own orientation of the contact, which takes the strain. The learned potential PET-MAD chose each cell's endings and arrangement. Our DFT code then relaxed all but the semiconductor's middle in r²SCAN (PAW, 480 eV). A barrier joins r²SCAN's Fermi level to the bulk's HSE06 band edges through the electrostatic potential in that middle, with spin–orbit coupling in the valence edge. It and the interface energy are means of the cell's two interfaces. The interface energy is against the bulk semiconductor and the strained contact, whose strain energy is the learned potential's, at the chemical potentials given, which are in the middle of any range that is left free, and against the pure element for any added atoms. That with no reservoir has each cell at the potentials that favour it least, of those that the two crystals allow with the difference between the two mixed elements held as given. A relaxation has settled once its forces are under 0.12 eV/Å and the next step promises under 0.03 eV, or once they are under 0.35 eV/Å and two steps have gained under 0.03 eV.", "check_against_measurements": {"summary": "This method failed its comparison with measurements on such contacts. Against 47 published barriers of cleanly laid contacts on III–V crystals, nearly all pure metals and two on an antimony-covered face, it was 0.30 eV off (root mean square), and 0.19 eV too low on average. The difference between two contacts on one crystal was 0.22 eV off, which is worse than the 0.17 eV of predicting none, though the difference between two semiconductors under one metal did beat that. These compounds, the ordered alloys and interface energies are unchecked. So these values are this method's, and aren't known to be a real contact's.", "properties": {}}, "notes": ["with one cell, the barrier is that of the arrangement found, and another search could give a different one", "every interface is clean and at 0 K; the search lets the outer 3 to 4 Å of each crystal mix, which for a reactive metal can take up most or all of the contact, as that may be only 11 Å thick", "the search is short and can miss the lowest arrangement, and the barriers have no image lowering or band bending", "the k-mesh is shifted to leave out the zone's centre, so states at a band's very edge aren't sampled; a negative barrier means that the Fermi level lies in the band, and its size is rough", "VASP supplied the band edges' small steps from the k-mesh to the true extrema, and the spin–orbit shift", "the two mixed elements' chemical potentials differ as the energies of formation of CdTe and ZnTe do, or as nearly as the contact allows", "CdZnTe₂ is an ordered crystal, which stands for the alloy with equal parts", "a parent compound's calculated gap is 0.2 to 0.4 eV too narrow, so this crystal's is probably narrower than the real alloy's", "the comparison with measurements above has no II–VI crystal; in a separate one, electron barriers on ZnS, ZnTe and CdTe were nearly 0.4 eV too low"], "electron_barrier_eV": 0.38, "hole_barrier_eV": 1.1, "hse06_band_gap_eV": 1.48, "interface_energy_J_per_m2": 0.26, "interface_energy_with_no_reservoir_J_per_m2": 0.45, "values_are": "means over the cells", "cells_without_a_result": 0, "barrier_standard_error_eV": 0.14, "barrier_standard_error_is": "from the 0.14 eV by which such a contact's cells usually scatter", "chemical_potentials_against_the_elements_eV": {"Cd": -0.56, "Zn": -0.56, "Te": -0.56, "Zr": -0.38, "Pd": -0.75}, "cells": [{"contact_face": "(001)", "contact_strains_percent": [0.5, -4.4], "area_angstrom2": 85.5, "formula": "Cd18Pd24Te42Zn21Zr49", "electron_barrier_eV": 0.38, "hole_barrier_eV": 1.1, "interface_energy_J_per_m2": 0.26, "rough_electron_barriers_at_the_semiconductors_upper_and_lower_faces_from_the_field_in_its_middle_eV": [0.51, 0.25], "k_mesh": [4, 2, 1], "largest_force_eV_per_angstrom": 0.071, "relaxation_settled": true, "thickest_mixed_layer_angstrom": 0.7, "contact_atoms": 73, "contact_atoms_over_3.6_angstrom_from_the_semiconductors": 54, "structure_from_the_learned_potential": {"lattice_angstrom": [[0.0, 6.376, 0.0], [-13.403, 0.0, 0.0], [4.641, 2.383, 46.303]], "species": ["Pd", "Pd", "Pd", "Pd", "Pd", "Pd", "Pd", "Pd", "Zr", "Zr", "Zr", "Zr", "Zr", "Zr", "Zr", "Zr", "Te", "Te", "Zn", "Te", "Te", "Te", "Zn", "Zn", "Te", "Te", "Te", "Cd", "Cd", "Cd", "Zn", "Te", "Zn", "Te", "Zn", "Te", "Te", "Cd", "Te", "Cd", "Te", "Cd", "Zn", "Te", "Zn", "Te", "Zn", "Te", "Te", "Cd", "Te", "Cd", "Te", "Cd", "Zn", "Te", "Zn", "Te", "Zn", "Te", "Te", "Cd", "Te", "Cd", "Te", "Cd", "Zn", "Te", "Zn", "Te", "Zn", "Te", "Te", "Cd", "Te", "Cd", "Te", "Cd", "Zn", "Te", "Te", "Zn", "Te", "Zn", "Cd", "Te", "Te", "Cd", "Te", "Cd", "Zr", "Te", "Zn", "Te", "Te", "Zn", "Zn", "Te", "Zr", "Zr", "Zr", "Zr", "Zr", "Zr", "Zr", "Zr", "Pd", "Pd", "Pd", "Pd", "Pd", "Pd", "Pd", "Pd", "Zr", "Zr", "Zr", "Zr", "Zr", "Zr", "Zr", "Zr", "Zr", "Zr", "Zr", "Zr", "Zr", "Zr", "Zr", "Zr", "Pd", "Pd", "Pd", "Pd", "Pd", "Pd", "Pd", "Pd", "Zr", "Zr", "Zr", "Zr", "Zr", "Zr", "Zr", "Zr", "Zr", "Zr", "Zr", "Zr", "Zr", "Zr", "Zr", "Zr"], "cartesian_positions_angstrom": [[-6.686, 5.461, -16.479], [-13.384, 2.243, -16.469], [-3.268, 2.275, -16.47], [-10.161, 2.274, -16.464], [-6.686, 2.323, -16.451], [-10.142, 5.467, -16.416], [-3.28, 5.473, -16.421], [-13.384, 5.426, -16.395], [-8.424, 0.791, -14.646], [-4.979, 0.788, -14.641], [-4.919, 3.938, -14.601], [-8.481, 3.939, -14.606], [-1.658, 0.586, -14.573], [-11.741, 0.589, -14.565], [-1.638, 3.769, -14.538], [-11.766, 3.773, -14.532], [-6.706, 5.63, -12.882], [-6.699, 2.462, -12.865], [-0.011, 5.428, -12.684], [-13.402, 2.117, -12.664], [-3.323, 2.137, -12.629], [-10.072, 2.142, -12.626], [-3.028, 5.413, -12.596], [-10.376, 5.416, -12.587], [-9.036, 5.036, -10.072], [-4.366, 5.034, -10.072], [-13.404, 4.878, -9.986], [-6.7, 3.391, -10.023], [-2.268, 3.196, -9.882], [-11.134, 3.199, -9.875], [-8.929, 0.014, -7.793], [-11.184, 1.414, -7.785], [-4.477, 0.014, -7.793], [-6.704, 1.517, -7.905], [-13.406, -0.035, -7.79], [-2.225, 1.416, -7.786], [-8.936, 4.912, -5.585], [-11.169, 3.188, -5.585], [-4.468, 4.912, -5.585], [-6.702, 3.188, -5.585], [-13.403, 4.912, -5.585], [-2.234, 3.188, -5.585], [-8.936, 0.0, -3.351], [-11.169, 1.464, -3.351], [-4.468, 0.0, -3.351], [-6.702, 1.464, -3.351], [-13.403, 0.0, -3.351], [-2.234, 1.464, -3.351], [-8.936, 4.912, -1.117], [-11.169, 3.188, -1.117], [-4.468, 4.912, -1.117], [-6.702, 3.188, -1.117], [-13.403, 4.912, -1.117], [-2.234, 3.188, -1.117], [-8.936, 0.0, 1.117], [-11.169, 1.464, 1.117], [-4.468, 0.0, 1.117], [-6.702, 1.464, 1.117], [-13.403, 0.0, 1.117], [-2.234, 1.464, 1.117], [-8.936, 4.912, 3.351], [-11.169, 3.188, 3.351], [-4.468, 4.912, 3.351], [-6.702, 3.188, 3.351], [-13.403, 4.912, 3.351], [-2.234, 3.188, 3.351], [-8.936, 0.0, 5.585], [-11.169, 1.464, 5.585], [-4.468, 0.0, 5.585], [-6.702, 1.464, 5.585], [-13.403, 0.0, 5.585], [-2.234, 1.464, 5.585], [-8.968, 4.907, 7.829], [-11.167, 3.122, 7.872], [-4.467, 4.874, 7.748], [-6.745, 3.197, 7.799], [-13.375, 4.916, 7.842], [-2.188, 3.215, 7.77], [-4.462, 0.107, 9.803], [-11.174, 1.34, 10.117], [-6.723, 1.476, 10.038], [-0.033, 6.329, 10.101], [-2.215, 1.534, 10.045], [-8.899, 6.298, 10.104], [-2.459, 3.403, 12.112], [-4.513, 5.357, 12.129], [-8.858, 4.574, 12.187], [-11.278, 3.076, 12.279], [-0.053, 4.899, 12.404], [-6.374, 3.093, 12.358], [-5.355, 1.16, 14.687], [-2.392, 1.491, 14.717], [-9.261, 4.915, 14.776], [-8.329, 1.41, 14.891], [-12.064, 1.635, 14.922], [-1.667, 4.788, 15.036], [-12.19, 4.839, 15.128], [-5.53, 4.346, 15.209], [-10.347, 3.182, 16.801], [-10.409, 6.376, 16.867], [-0.352, 3.176, 16.922], [-3.718, 6.151, 16.869], [-0.391, 0.044, 16.948], [-3.642, 2.982, 16.959], [-7.102, 6.047, 17.024], [-7.077, 2.838, 17.159], [-11.946, 4.689, 18.65], [-5.239, 1.393, 18.713], [-2.18, 4.67, 18.735], [-8.861, 4.653, 18.753], [-11.989, 1.531, 18.727], [-2.13, 1.436, 18.763], [-8.908, 1.484, 18.814], [-5.267, 4.644, 18.822], [-3.713, 6.24, 20.528], [-0.353, 6.246, 20.365], [-10.45, 6.258, 20.498], [-7.074, 6.263, 20.42], [-3.72, 3.039, 20.516], [-0.367, 3.071, 20.357], [-10.45, 3.09, 20.505], [-7.068, 3.067, 20.463], [-5.405, 4.654, 22.577], [-2.003, 4.649, 22.547], [-12.152, 4.662, 22.563], [-8.745, 4.668, 22.565], [-5.407, 1.46, 22.591], [-2.001, 1.464, 22.547], [-12.152, 1.476, 22.555], [-8.748, 1.472, 22.558], [-7.072, 3.071, 24.321], [-3.682, 3.067, 24.276], [-0.412, 3.068, 24.388], [-10.455, 3.07, 24.27], [-7.074, 6.249, 24.34], [-3.678, 6.249, 24.276], [-0.408, 6.257, 24.383], [-10.459, 6.26, 24.274], [-5.382, 4.652, 26.07], [-2.071, 4.661, 26.113], [-12.102, 4.656, 26.078], [-8.77, 4.651, 26.044], [-5.381, 1.466, 26.067], [-2.073, 1.47, 26.109], [-12.104, 1.468, 26.074], [-8.768, 1.465, 26.036], [-7.1, 3.044, 28.142], [-3.751, 3.062, 28.218], [-0.364, 3.063, 28.189], [-10.407, 3.047, 28.166], [-7.102, 6.248, 28.14], [-3.759, 6.254, 28.22], [-0.355, 6.256, 28.194], [-10.406, 6.25, 28.169]]}, "structure_relaxed_in_r2scan": {"lattice_angstrom": [[0.0, 6.376, 0.0], [-13.403, 0.0, 0.0], [4.62, 2.383, 46.32]], "species": ["Pd", "Pd", "Pd", "Pd", "Pd", "Pd", "Pd", "Pd", "Zr", "Zr", "Zr", "Zr", "Zr", "Zr", "Zr", "Zr", "Te", "Te", "Zn", "Te", "Te", "Te", "Zn", "Zn", "Te", "Te", "Te", "Cd", "Cd", "Cd", "Zn", "Te", "Zn", "Te", "Zn", "Te", "Te", "Cd", "Te", "Cd", "Te", "Cd", "Zn", "Te", "Zn", "Te", "Zn", "Te", "Te", "Cd", "Te", "Cd", "Te", "Cd", "Zn", "Te", "Zn", "Te", "Zn", "Te", "Te", "Cd", "Te", "Cd", "Te", "Cd", "Zn", "Te", "Zn", "Te", "Zn", "Te", "Te", "Cd", "Te", "Cd", "Te", "Cd", "Zn", "Te", "Te", "Zn", "Te", "Zn", "Cd", "Te", "Te", "Cd", "Te", "Cd", "Zr", "Te", "Zn", "Te", "Te", "Zn", "Zn", "Te", "Zr", "Zr", "Zr", "Zr", "Zr", "Zr", "Zr", "Zr", "Pd", "Pd", "Pd", "Pd", "Pd", "Pd", "Pd", "Pd", "Zr", "Zr", "Zr", "Zr", "Zr", "Zr", "Zr", "Zr", "Zr", "Zr", "Zr", "Zr", "Zr", "Zr", "Zr", "Zr", "Pd", "Pd", "Pd", "Pd", "Pd", "Pd", "Pd", "Pd", "Zr", "Zr", "Zr", "Zr", "Zr", "Zr", "Zr", "Zr", "Zr", "Zr", "Zr", "Zr", "Zr", "Zr", "Zr", "Zr"], "cartesian_positions_angstrom": [[-6.604, 5.482, -16.499], [-13.294, 2.257, -16.499], [-3.391, 2.3, -16.476], [-10.132, 2.29, -16.474], [-6.615, 2.309, -16.529], [-10.15, 5.416, -16.372], [-3.394, 5.453, -16.389], [-13.303, 5.383, -16.385], [-8.421, 0.784, -14.654], [-4.984, 0.779, -14.613], [-4.963, 3.932, -14.595], [-8.448, 3.928, -14.625], [-1.652, 0.573, -14.587], [-11.728, 0.576, -14.548], [-1.632, 3.747, -14.543], [-11.75, 3.752, -14.495], [-6.728, 5.628, -12.878], [-6.702, 2.456, -12.832], [-0.049, 5.391, -12.675], [-13.408, 2.022, -12.649], [-3.318, 2.17, -12.642], [-10.056, 2.159, -12.627], [-3.099, 5.422, -12.674], [-10.237, 5.425, -12.652], [-9.023, 5.046, -10.058], [-4.369, 5.057, -10.08], [-13.4, 4.875, -9.991], [-6.691, 3.414, -9.996], [-2.278, 3.235, -9.885], [-11.123, 3.235, -9.88], [-8.93, 0.019, -7.797], [-11.183, 1.425, -7.793], [-4.464, 0.011, -7.805], [-6.696, 1.51, -7.893], [-13.403, -0.032, -7.812], [-2.218, 1.427, -7.795], [-8.936, 4.912, -5.585], [-11.169, 3.188, -5.585], [-4.468, 4.912, -5.585], [-6.702, 3.188, -5.585], [-13.403, 4.912, -5.585], [-2.234, 3.188, -5.585], [-8.936, 0.0, -3.351], [-11.169, 1.464, -3.351], [-4.468, 0.0, -3.351], [-6.702, 1.464, -3.351], [-13.403, 0.0, -3.351], [-2.234, 1.464, -3.351], [-8.936, 4.912, -1.117], [-11.169, 3.188, -1.117], [-4.468, 4.912, -1.117], [-6.702, 3.188, -1.117], [-13.403, 4.912, -1.117], [-2.234, 3.188, -1.117], [-8.936, 0.0, 1.117], [-11.169, 1.464, 1.117], [-4.468, 0.0, 1.117], [-6.702, 1.464, 1.117], [-13.403, 0.0, 1.117], [-2.234, 1.464, 1.117], [-8.936, 4.912, 3.351], [-11.169, 3.188, 3.351], [-4.468, 4.912, 3.351], [-6.702, 3.188, 3.351], [-13.403, 4.912, 3.351], [-2.234, 3.188, 3.351], [-8.936, 0.0, 5.585], [-11.169, 1.464, 5.585], [-4.468, 0.0, 5.585], [-6.702, 1.464, 5.585], [-13.403, 0.0, 5.585], [-2.234, 1.464, 5.585], [-8.981, 4.915, 7.814], [-11.166, 3.12, 7.886], [-4.444, 4.88, 7.74], [-6.748, 3.242, 7.776], [-13.365, 4.925, 7.827], [-2.171, 3.212, 7.79], [-4.441, 0.142, 9.792], [-11.136, 1.351, 10.12], [-6.718, 1.473, 9.941], [0.005, 6.34, 10.096], [-2.188, 1.564, 10.072], [-8.868, 6.284, 10.122], [-2.394, 3.51, 12.114], [-4.532, 5.369, 12.11], [-8.773, 4.559, 12.186], [-11.237, 3.155, 12.249], [0.012, 4.971, 12.393], [-6.312, 2.92, 12.377], [-5.278, 0.985, 14.53], [-2.358, 1.442, 14.799], [-9.17, 4.893, 14.786], [-8.315, 1.405, 14.913], [-12.089, 1.706, 14.93], [-1.906, 4.709, 15.215], [-12.188, 4.827, 15.145], [-5.582, 4.369, 15.188], [-10.302, 3.176, 16.789], [-10.394, 6.39, 16.822], [-0.404, 3.153, 16.918], [-3.885, 6.194, 16.93], [-0.454, 0.05, 16.888], [-3.744, 2.968, 16.969], [-7.155, 5.998, 17.053], [-7.029, 2.804, 17.154], [-11.987, 4.714, 18.599], [-5.255, 1.439, 18.951], [-2.165, 4.66, 18.736], [-8.875, 4.637, 18.799], [-11.989, 1.505, 18.75], [-2.148, 1.469, 18.796], [-8.895, 1.466, 18.843], [-5.303, 4.602, 18.923], [-3.696, 6.224, 20.59], [-0.36, 6.243, 20.344], [-10.465, 6.245, 20.515], [-7.087, 6.25, 20.437], [-3.693, 3.055, 20.594], [-0.363, 3.072, 20.353], [-10.465, 3.085, 20.518], [-7.092, 3.06, 20.485], [-5.439, 4.652, 22.6], [-1.954, 4.653, 22.574], [-12.172, 4.663, 22.563], [-8.746, 4.661, 22.575], [-5.435, 1.451, 22.587], [-1.95, 1.461, 22.542], [-12.171, 1.472, 22.523], [-8.752, 1.459, 22.556], [-7.098, 3.049, 24.401], [-3.69, 3.055, 24.217], [-0.372, 3.07, 24.48], [-10.451, 3.062, 24.224], [-7.102, 6.232, 24.428], [-3.689, 6.243, 24.22], [-0.376, 6.255, 24.485], [-10.459, 6.257, 24.229], [-5.365, 4.639, 26.092], [-2.101, 4.66, 26.122], [-12.053, 4.66, 26.128], [-8.808, 4.64, 26.111], [-5.359, 1.456, 26.064], [-2.098, 1.474, 26.1], [-12.057, 1.476, 26.097], [-8.811, 1.46, 26.088], [-7.085, 3.03, 28.13], [-3.753, 3.055, 28.249], [-0.376, 3.066, 28.137], [-10.421, 3.05, 28.265], [-7.088, 6.242, 28.112], [-3.75, 6.256, 28.247], [-0.377, 6.267, 28.129], [-10.42, 6.25, 28.258]]}}], "notes_on_the_results": {"notes": ["the search could add or remove atoms at the chemical potentials given, as if from a reservoir, and the interface energy includes what that gained; had the two crystals been their only source, with pure elements left over or the alloy's proportions shifted, the same cells would give 0.45 J/m², or less if those elements reacted in turn"]}, "run_times": ["structure search with the learned potential PET-MAD (154 atoms): 886 s on 16 vCPUs (AMD EPYC).", "r²SCAN relaxation in our DFT code (154 atoms): 449 s on 16 vCPUs (AMD EPYC).", "r²SCAN single point in our DFT code (154 atoms): 572 s on 60 vCPUs (Intel Xeon)."]}